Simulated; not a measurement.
{"formula": "NaBaCr2F9", "space_group": "P2_1/c", "property": "a calculation that gave no result", "of": {"calculation": "magnetocrystalline anisotropy", "settings": {"functional": "r2SCAN", "self-consistent": false}}, "method": {"name": "magnetocrystalline anisotropy, for the crystal as relaxed in r²SCAN+U (U = 1 eV on Cr)", "program": "dft"}, "notes": ["The remaining notes are on the crystal's structure and ground state.", "In our tests on five chlorides and bromides, the gap in r²SCAN with a U was up to 1.5 eV too narrow. We have tested no fluoride, whose gap may be several eV too narrow.", "r²SCAN+U can choose the wrong magnetic order, or give one to a crystal that really has none."], "caution": "The crystal's structure or ground state is in some doubt; see the notes after the results.", "structure": {"cell": {"a": 5.397, "b": 17.342, "c": 8.946, "beta": 125.41}, "sites": [["Na", "4e", 0.0575, 0.0395, 0.307], ["Ba", "4e", 0.1595, 0.7148, 0.9333], ["Cr", "4e", 0.3097, 0.1215, 0.0904], ["Cr", "4e", 0.4939, 0.5795, 0.7285], ["F", "4e", 0.0869, 0.5754, 0.4993], ["F", "4e", 0.1089, 0.0815, 0.558], ["F", "4e", 0.1244, 0.208, 0.9379], ["F", "4e", 0.2835, 0.1649, 0.2733], ["F", "4e", 0.3011, 0.6626, 0.3005], ["F", "4e", 0.3209, 0.0671, 0.9044], ["F", "4e", 0.3294, 0.5806, 0.8634], ["F", "4e", 0.4992, 0.0322, 0.2478], ["F", "4e", 0.4912, 0.1871, 0.7808]], "relaxed_in": "r²SCAN+U (U = 1 eV on Cr)", "starting_structure": "a measured one from the Crystallography Open Database"}, "ground_state": {"method": "r²SCAN+U", "program": "dft", "energy_above_hull_meV_per_atom": 0, "magnetic_order": "antiferromagnetic", "kind_of_order_is_decided_in_this_method": false}, "notes_on_the_results": {"notes": ["The anisotropy is not settled, since the spins' response to spin–orbit coupling comes out unstable. An unstable response may be the method's fault, or the calculated collinear order may be no minimum.", "The remaining notes are on the crystal's structure and ground state.", "The magnetic order is undecided, since the lowest states are too close to rank with confidence."]}, "run_times": {"this_calculation": ["r²SCAN single point with force-theorem magnetic anisotropy, stopped by an error, 3 runs (52 atoms, 18 k-points, spin-polarised): 6.1 to 9.6 min each on 16 vCPUs (AMD EPYC), summing to 22 min."]}}